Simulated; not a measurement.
{"formula": "Er2Mg2Ru", "space_group": "I4/mmm", "property": "shifts of the vibrations at Γ with pressure", "method": {"name": "harmonic modes at Γ, from force constants by perturbation theory in r²SCAN, in cells with 2% less and more volume, with the shape and atoms relaxed", "program": "Our DFT code, with our own scripts for the modes and their slopes", "known_error": "In our only test on a metal, Sb, the slope was nearly twice the measured one, while in 14 insulators without moments, half of 62 measured slopes, all under 10 cm⁻¹ per GPa, were met within 0.4."}, "notes": ["A Grüneisen parameter is −d ln ν/d ln V, and a slope is that times the frequency over the bulk modulus, both at zero pressure and 0 K.", "In our tests, two codes' Grüneisen parameters differed by up to 0.15 for lines above 170 cm⁻¹, and mostly by up to 0.4 for those from 90 to 150, and none under 90 was compared. For a line near 90 cm⁻¹ that pressure softens fast, they were −5.9 and −4.4.", "In our tests on 20 non-magnetic metals in r²SCAN, 1.5 times the k-points along each axis changed the highest line's Grüneisen parameter by 3% or less in 18, and by 10 and 14% in the other two.", "The k-points can move a metal's low modes far: in our tests a denser mesh raised one by half in one metal, and made a large imaginary one real in another.", "Our tests of these vibrations against measurement had no crystal with a partly filled 4f shell in the core.", "The remaining notes are on the crystal's structure and ground state.", "Er is calculated as trivalent, with its 4f electrons held in the core, so their moment and levels are left out. Its PAW file is pslibrary's, regenerated with an added f projector that was set by agreement with VASP."], "caution": "Some of these results are doubtful; see the notes after them.", "structure": {"cell": {"a": 3.38, "c": 20.193}, "sites": [["Er", "4e", 0, 0, 0.4201], ["Mg", "4e", 0, 0, 0.2021], ["Ru", "2a", 0, 0, 0]], "relaxed_in": "r²SCAN", "starting_structure": "a calculated one from the Materials Project"}, "values": {"highest_mode_slope_cm-1_per_GPa": 9.5, "highest_mode_gruneisen_parameter": 2.22, "least_gruneisen_parameter_of_modes_from_50_cm-1": 0.7, "modes": [{"frequency_cm-1": 65, "symmetry": "Eg", "allowed_in": "Raman", "gruneisen_parameter": 1.3, "slope_cm-1_per_GPa": 1.6, "kinetic_energy_and_motion": "Er 99%"}, {"frequency_cm-1": 116, "symmetry": "Eu", "allowed_in": "infrared", "gruneisen_parameter": 1.9, "slope_cm-1_per_GPa": 4.1, "kinetic_energy_and_motion": "Mg 81%, Ru 18%"}, {"frequency_cm-1": 127, "symmetry": "A2u", "allowed_in": "infrared", "gruneisen_parameter": 1.8, "slope_cm-1_per_GPa": 4.2, "kinetic_energy_and_motion": "Mg 83%, Ru 15%"}, {"frequency_cm-1": 135, "symmetry": "Eu", "allowed_in": "infrared", "gruneisen_parameter": 1.3, "slope_cm-1_per_GPa": 3.1, "kinetic_energy_and_motion": "Ru 61%, Er 30%"}, {"frequency_cm-1": 143, "symmetry": "A1g", "allowed_in": "Raman", "gruneisen_parameter": 0.7, "slope_cm-1_per_GPa": 1.8, "kinetic_energy_and_motion": "Er 96%"}, {"frequency_cm-1": 167, "symmetry": "A2u", "allowed_in": "infrared", "gruneisen_parameter": 0.8, "slope_cm-1_per_GPa": 2.3, "kinetic_energy_and_motion": "Ru 64%, Er 29%"}, {"frequency_cm-1": 210, "symmetry": "Eg", "allowed_in": "Raman", "gruneisen_parameter": 2.5, "slope_cm-1_per_GPa": 9.6, "kinetic_energy_and_motion": "Mg 99%"}, {"frequency_cm-1": 236, "symmetry": "A1g", "allowed_in": "Raman", "gruneisen_parameter": 2.22, "slope_cm-1_per_GPa": 9.5, "kinetic_energy_and_motion": "Mg 96%"}], "bulk_modulus_GPa": 55, "percent_change_of_axes_for_1_percent_of_volume": {"a": 0.16, "c": 0.69}}, "ground_state": {"method": "r²SCAN", "program": "our DFT code", "energy_above_hull_meV_per_atom": 0, "magnetic_order_without_4f_moments": "none"}, "notes_on_the_results": {"notes": ["If it's really a metal, free electrons largely hide the infrared lines.", "A separate calculation of its harmonic spectrum, by frozen waves, found no imaginary mode at its own wavevectors."]}, "run_times": {"this_property": ["Our DFT code, r²SCAN relaxation in a fixed cell, 7 runs (5 atoms, 1,125 k-points): from 8 s (2 steps) to 25 s (4 steps) on 16 vCPUs, summing to 1.7 min.", "Our DFT code, r²SCAN DFPT Γ-point phonons with their ground state, 3 runs (5 atoms, 1,125 k-points): 11 to 13 min each on 16 vCPUs (Intel Xeon), summing to 36 min.", "Together these used 9.9 vCPU-hours."]}}